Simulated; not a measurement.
{"formula": "Rb3CuHg2Cl9", "space_group": "P-3m1", "property": "relaxed structure and formation energy", "method": {"name": "r²SCAN+rVV10", "program": "dft"}, "notes": ["A learned potential took the relaxation's first steps, and DFT finished it. No distortion of lower symmetry was looked for, except any that an order of spins or orbitals brings, so the crystal may be unstable against one.", "The values with spin–orbit coupling rest on a further run, with no atom moved and the spins started along c. All the others leave it out.", "The hull is built from a list of measured and predicted phases of these elements, in the same method. Most of those were relaxed by a learned potential and then loosely by DFT, which in a few left the potential's cell as it was.", "In our tests the cohesive energies of 22 transition metals missed by 0.4 eV per atom on average, and a compound carries its elements' errors in proportion.", "The states at the Fermi level are averaged over about 0.1 eV.", "A label such as Rb1 counts that element's sites, in the structure's order.", "The formation energy is relative to bcc Rb, fcc Cu, solid Hg and Cl₂ molecules.", "Our list of phases has no other structure of this formula, so none was compared.", "r²SCAN binds monovalent Cu in halides too weakly against divalent Cu and the metal, by 0.3 to 0.5 eV for each Cu atom in our tests against measurement. So it makes the real CuCl, CuBr and CuI unstable, and halides with less Cu too stable.", "Without a U, r²SCAN+rVV10 can turn an insulating oxide or halide with moments into a metal.", "r²SCAN+rVV10 can give a metal moments that are too large, or that the real one lacks, and can choose the wrong order."], "caution": "Some of these results are doubtful; see the notes after them.", "values": {"formation_energy_eV_per_atom": -1.427, "energy_above_hull_meV_per_atom": 39, "cohesive_energy_eV_per_atom": 2.75, "band_gap_eV": 0.0, "states_at_fermi_level_per_eV_per_atom": 0.11, "unenhanced_sommerfeld_coefficient_mJ_per_K2_per_mol_of_atoms": 0.27, "density_g_per_cm3": 4.35, "volume_Å3_per_atom": 26.46, "magnetic_order": "antiferromagnetic", "kind_of_order_is_decided_in_this_method": true, "net_moment_μB_per_formula_unit": 0.0, "formation_energy_with_spin_orbit_eV_per_atom": -1.424, "band_gap_with_spin_orbit_eV": 0.0, "states_at_fermi_level_with_spin_orbit_per_eV_per_atom": 0.11, "dimensions_of_bonding": 3, "is_polar": false, "nearest_neighbours_Å": {"Cu–Cl": 2.41, "Hg–Cl": 2.61, "Rb–Cl": 3.59}, "neighbours": {"Rb1": "12 Cl (6 at 3.60 and 6 at 3.63 Å) [RbCl₁₂ cuboctahedron]", "Rb2": "12 Cl (3 at 3.59, 6 at 3.60 and 3 at 3.61 Å) [RbCl₁₂ cuboctahedron]", "Cu": "6 Cl at 2.41 Å [CuCl₆ octahedron]", "Hg": "6 Cl (3 at 2.61 and 3 at 2.62 Å) [HgCl₆ octahedron, angles 87 to 93°]", "Cl1": "2 Hg at 2.62 Å (180° apart) and 4 Rb (2 at 3.60 and 2 at 3.61 Å)", "Cl2": "1 Cu at 2.41 Å, 1 Hg at 2.61 Å (Cu–Cl–Hg 178°) and 4 Rb (1 at 3.59, 2 at 3.60 and 1 at 3.63 Å)"}, "lowest_mixture_of_other_formulas": [{"formula": "RbHgCl3", "space_group": "Pnma", "share_of_atoms": 0.667, "formation_energy_eV_per_atom": -1.474, "structure_is_by_analogy": true}, {"formula": "RbCuCl3", "space_group": "I4/mcm", "share_of_atoms": 0.333, "formation_energy_eV_per_atom": -1.451, "structure_is_from": "the Materials Project"}], "energy_above_that_mixture_meV_per_atom": 39}, "structure": {"cell": {"a": 7.199, "c": 8.845}, "sites": [["Rb", "1a", 0, 0, 0], ["Rb", "2d", "1/3", "2/3", 0.3334], ["Cu", "1b", 0, 0, 0.5], ["Hg", "2d", "1/3", "2/3", 0.8187], ["Cl", "3e", 0.5, 0, 0], ["Cl", "6i", 0.1583, 0.8417, 0.656]], "relaxed_in": "r²SCAN+rVV10", "before_relaxation": {"source": "a calculated one from the Alexandria database", "space_group": "P-3m1", "cell": {"a": 7.346, "c": 9.029}, "sites": [["Rb", "1a", 0, 0, 0], ["Rb", "2d", "1/3", "2/3", 0.3338], ["Cu", "1b", 0, 0, 0.5], ["Hg", "2d", "1/3", "2/3", 0.8184], ["Cl", "3e", 0.5, 0, 0], ["Cl", "6i", 0.1581, 0.8419, 0.6556]]}}, "notes_on_the_results": {"notes": ["Through its 6 Cl, Cu shares corners with 6 Hg. Through its 6 Cl, Hg shares corners with 3 Cu and 3 Hg (Hg–Cl–Hg 180°). That count leaves out Rb.", "The Cu ions lie on a symmetry axis and, by a rough count from the net moment, may have their d level partly filled. Uniform strains that split it led to no clearly lower state, but no run started from a Jahn–Teller distortion that alternates from ion to ion. So r²SCAN+rVV10 could have missed a gap that needs such a distortion, or an order of the orbitals or charges."], "on_the_method": {"known_error": "On compounds with a large volume per atom in our tests, it missed measured formation enthalpies by 0.06 eV per atom and volumes by 1.7% on average. Its competing phases and elements may have used any of our builds. Put on one zero, their energies agreed within 0.13 meV per atom in nine of ten, but about one magnetic run in fifty ended in another state."}}, "run_times": {"relaxation_and_ground_state": ["The learned potential PET-MAD, first guess at the structure, which DFT may not use (15 atoms): 8 s on 4 vCPUs (AMD EPYC).", "r²SCAN+rVV10 single point, 3 runs (15 atoms): from 13 s (36 k-points, spin-polarised, light settings) to 22 s (36 k-points, spin-polarised) on 4 vCPUs (Intel Xeon), summing to 49 s.", "r²SCAN+rVV10 single point, 9 runs (spin-polarised): from 6 s (15 atoms, 36 k-points, light settings) to 45 s (60 atoms, 16 k-points, light settings) on 16 vCPUs, summing to 3.4 min.", "r²SCAN+rVV10 relaxation (15 atoms, 5×5×5 k-mesh, spin-polarised, 5 steps): 20 s on 16 vCPUs (Intel Xeon).", "r²SCAN+rVV10 single point with band energies (30 atoms, 144 k-points, bands at 51 k-points, spin-polarised): 2.1 min on 16 vCPUs (Intel Xeon).", "r²SCAN+rVV10 single point with density of states (30 atoms, 36 k-points, 288-point k-mesh for the density of states, spin-polarised): 64 s on 16 vCPUs (Intel Xeon).", "r²SCAN+rVV10+SOC single point with density of states (30 atoms, 36 k-points, 288-point k-mesh for the density of states): 5.7 min on 16 vCPUs (Intel Xeon).", "Together these used 3.4 vCPU-hours."]}}